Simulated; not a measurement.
{"formula": "CsK2Sb", "space_group": "Fm-3m", "property": "point defect", "of": {"defect": "C on Sb's site"}, "method": {"name": "r²SCAN+rVV10 supercell at one k-point, searched from several starting structures in PBEsol, corrected for its size, and set against HSE06's band edges", "program": "VASP 6.6.1, with our DFT code for the band edges and the permittivity, and pydefect 0.10.1 for the correction", "known_error": "Twenty-four acceptors' levels were 0.26 eV from measured ones on average, and mostly too deep; formation energies were 0.5 eV off for Schottky and Frenkel pairs, nearly all in halides, and a like calculation of neutral oxygen vacancies was 0.8 eV off."}, "notes": ["Charges from +3 to −1 were calculated, in a supercell of 48 atoms whose images lie 12.1 Å apart. There, at one mean-value k-point, away from Γ, VASP relaxed 20 defect structures with PBEsol, and then, with r²SCAN+rVV10, the best at each charge that the defect held. A relaxation stops, often at its first step in the second functional, once it is predicted to gain under 4 meV more in the first or 8 meV in the second, and that gain is counted. One that runs out of steps may have up to 50 meV left. The size correction (after Kumagai and Oba) uses a static permittivity of 13.3.", "The band edges are HSE06's, by our DFT code, 1.8 eV apart. Aligned by the mean electrostatic potential, HSE06's valence-band top lies 0.20 eV below r²SCAN+rVV10's, and its conduction-band bottom 0.12 eV below r²SCAN+rVV10's, whose gap is 1.69 eV with the supercell's settings. These values leave out spin–orbit coupling, which narrows the ground state's gap by 0.15 eV. Unless it is said below, a deep level stays put while those edges move, so its depth changes by that edge's shift.", "The remaining notes are on the crystal's structure and ground state.", "The gap in r²SCAN+rVV10 is typically 20 to 30% too narrow, by our tests.", "With spin–orbit coupling a gap in r²SCAN+rVV10 is usually too narrow, so it needn't be nearer the real one than the gap without."], "caution": "Some of these results are doubtful; see the notes after them.", "structure": {"cell": {"a": 8.547}, "sites": [["Cs", "4a", 0, 0, 0], ["K", "8c", 0.25, 0.25, 0.25], ["Sb", "4b", 0.5, 0.5, 0.5]], "relaxed_in": "r²SCAN+rVV10", "starting_structure": "a calculated one from the Materials Project"}, "values": {"stable_charges": null, "transition_levels": null, "formation_energy_with_fermi_level_at_valence_band_top_eV": null, "formation_energy_with_fermi_level_in_mid_gap_eV": null}, "ground_state": {"method": "r²SCAN+rVV10", "program": "our DFT code", "energy_above_hull_meV_per_atom": 0, "magnetic_order": "none"}, "notes_on_the_results": {"notes": ["The defect's levels aren't settled, since at a charge of 0 and −1 the whole cell rearranged. Started from the same rearrangement, the perfect supercell gains nothing that matters in PBEsol, so the rearrangement is the defect's own, and reaches too far for this cell.", "The study goes on without counting those runs of the defect, so none of the numbers below is settled. As the Fermi level rises through the gap, the defect's charge goes from +2 to +1, then 0. (+2/+1) lies 0.69 eV above the valence-band top and 1.08 eV below the conduction-band bottom. (+1/0) lies 1.14 eV above the valence-band top and 0.63 eV below the conduction-band bottom.", "At a charge of 0, with one unpaired electron and 70% of the atoms' spin on one C, it has 4 K at 3.05 to 3.17 Å and 3 Cs at 3.19 to 4.43 Å, where Sb had 8 K at 3.70 Å and 6 Cs at 4.27 Å (of which 3 Cs are now 4.57 to 5.46 Å away and 4 K are now 3.99 to 4.29 Å away), and lies 0.9 Å off the site. At a charge of +1, with two unpaired electrons and 69% of the atoms' spin on one C, it has 1 Sb at 2.08 Å, 2 K at 2.83 to 2.91 Å and 2 Cs at 3.05 to 3.09 Å, where Sb had 8 K at 3.70 Å and 6 Cs at 4.27 Å (of which 4 Cs are now 5.44 to 8.19 Å away and 6 K are now 5.80 to 7.71 Å away), and lies 4.4 Å off the site. At a charge of +2, with one unpaired electron and 65% of the atoms' spin on one C, it has 1 Sb at 2.09 Å, 2 K at 2.81 to 2.89 Å and 2 Cs at 3.09 to 3.12 Å, where Sb had 8 K at 3.70 Å and 6 Cs at 4.27 Å (of which 4 Cs are now 5.54 to 8.12 Å away and 6 K are now 5.77 to 7.81 Å away), and lies 4.3 Å off the site.", "Formation energy, not settled: 4.96 eV with the Fermi level in mid-gap (3.38 eV at the valence-band top and 5.22 eV at the conduction-band bottom), under the conditions of growth that favour the defect most, with chemical potentials, counted from the elements at 0 K, of −0.10 eV for C and −2.37 eV for Sb, in equilibrium with elemental K, solid CsC₆ from OQMD and solid Cs₂K from Alexandria.", "At a charge of 0 and −1 at least one starting structure didn't settle, or rearranged the whole cell, and is left out.", "These further numbers aren't settled. States at a charge of 0 and −1 aren't counted, since the whole cell rearranged. If they are counted, then by r²SCAN+rVV10's own states, at +3, +2, +1, 0 and −1, the uncounted state at a charge of 0 misses being stable by 0.29 eV, and the uncounted state at a charge of −1 misses being stable by 0.24 eV.", "Each charge's spin was chosen at a k-point that splits degenerate levels, and in PBEsol unless another came close there, so a higher one may be the true one. At a charge of +1 and +2 it has moved so far that it is really an interstitial beside a vacancy. Only the nearest neighbours are listed, so longer bonds may be left out."]}, "run_times": {"this_property": ["Our DFT code, r²SCAN single point, 2 runs (4 atoms): 3 s (4×4×4 k-mesh) and 3 s (6×6×6 k-mesh) on 4 vCPUs (AMD EPYC).", "Our DFT code, r²SCAN single point with band energies, 2 runs (4 atoms, 4×4×4 k-mesh): 3 s (bands at 11 k-points) and 4 s (bands at 32 k-points) on 4 vCPUs (AMD EPYC).", "Our DFT code, HSE06 single point with band energies (4 atoms, 4×4×4 k-mesh, bands at 1 k-point): 14 s on 16 vCPUs (AMD EPYC).", "Our DFT code, r²SCAN single point with band energies (4 atoms, 5×5×5 k-mesh, bands at 4 k-points): 5 s on 4 vCPUs (AMD EPYC).", "Our DFT code, r²SCAN DFPT Γ-point phonons, permittivity and Born charges with their ground state (4 atoms, 5×5×5 k-mesh, further k-points of its own for the field's response): 35 s on 4 vCPUs (AMD EPYC).", "pydefect, finite-size charge corrections, 21 runs: 1 to 2 s each on 4 vCPUs, summing to 41 s.", "Its runs, timed or not, include those on the perfect crystal, and any on an element, but not those behind its hull of competing phases."]}}